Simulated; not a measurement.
{"formula": "C18H17NO3S", "space_group": "P-1", "property": "relaxed structure and formation energy", "method": {"name": "r²SCAN+rVV10", "program": "dft", "known_error": "On molecular and organic crystals with hydrogen in our tests, none with a Hubbard U, it put 14 formation energies 0.1 eV per atom below their measured enthalpies, and made volumes 5% too small, on average. Its competing phases and elements may have used any of our builds. Put on one zero, their energies agreed within 0.13 meV per atom in nine of ten, but about one magnetic run in fifty ended in another state."}, "notes": ["The hull is built from a list of measured and predicted phases of these elements, in the same method. Most of those were relaxed by a learned potential and then loosely by DFT, which in a few left the potential's cell as it was.", "The formation energy leaves out zero-point energy, which matters with so much hydrogen, and in our tests those of compounds rich in N–H bonds lay 0.06 to 0.19 eV per atom below their measured enthalpies.", "The cohesive energy is relative to free atoms, and not to free molecules.", "An organic compound can lie far above the hull and still keep, since its bonds change only over high barriers.", "The groups are judged by their atoms' distances, and leave out bonds to metals.", "A label such as C1 counts that element's sites, in the structure's order.", "The formation energy is relative to graphite, H₂ molecules, O₂ molecules, N₂ molecules and orthorhombic S₈.", "Our list of phases has no other structure of this formula, so none was compared.", "In a crystal of molecules, the gap in r²SCAN+rVV10 was typically 35 to 45% narrower than by G₀W₀ in our tests."], "values": {"formation_energy_eV_per_atom": -0.133, "energy_above_hull_meV_per_atom": 216, "cohesive_energy_eV_per_atom": 5.01, "band_gap_eV": 2.25, "gap_is_direct": false, "least_direct_gap_eV": 2.3, "density_g_per_cm3": 1.49, "volume_Å3_per_atom": 9.09, "magnetic_order": "none", "covalent_groups_of_non_metals_per_formula_unit": {"C18H17NO3S": 1}, "dimensions_of_bonding": 0, "is_polar": false, "nearest_neighbours_Å": {"H–N": 1.03, "C–H": 1.08, "C–O": 1.24, "C–C": 1.36, "C–N": 1.38, "C–S": 1.75}, "neighbours": {"C1": "1 N at 1.41 Å and 2 C at 1.41 Å", "C2, C3, C4, C8, C9, C10, C14 and C17": "1 H at 1.08 to 1.09 Å and 2 C at 1.36 to 1.45 Å (C–C–C 119 to 128°)", "C5": "2 C at 1.40 and 1.41 Å (120° apart) and 1 S at 1.75 Å", "C6 and C7": "1 O at 1.35 to 1.36 Å and 2 C at 1.38 to 1.41 Å", "C11 and C15": "3 H at 1.09 to 1.10 Å and 1 O at 1.42 to 1.43 Å", "C12": "1 O at 1.24 Å, 1 N at 1.38 Å and 1 C at 1.47 Å", "C13 and C16": "3 C at 1.36 to 1.48 Å", "C18": "2 H at 1.09 Å (108° apart), 1 C at 1.48 Å and 1 S at 1.81 Å (C–C–S 111°)", "H1": "1 N at 1.03 Å, facing 1 O at 1.89 Å (N–H···O 175°)", "H2, H3, H4, H5, H6, H7, H8, H9, H10, H11, H12, H13, H14, H15, H16 and H17": "1 C at 1.08 to 1.10 Å", "O1": "1 C at 1.24 Å", "O2 and O3": "2 C at 1.35 to 1.43 Å (117° apart)", "N": "1 H at 1.03 Å and 2 C at 1.38 and 1.41 Å (C–N–C 139°)", "S": "2 C at 1.75 and 1.81 Å (99° apart)"}, "lowest_mixture_of_other_formulas": [{"formula": "C", "share_of_atoms": 0.406}, {"formula": "H2O", "space_group": "R-3", "share_of_atoms": 0.225, "formation_energy_eV_per_atom": -1.067, "structure_is_from": "the Materials Project"}, {"formula": "CH4", "space_group": "I-43m", "share_of_atoms": 0.219, "formation_energy_eV_per_atom": -0.258, "structure_is_from": "the Materials Project"}, {"formula": "(NH4)2S", "space_group": "Fm-3m", "share_of_atoms": 0.103, "formation_energy_eV_per_atom": -0.377, "structure_is_from": "OQMD"}, {"formula": "(NH4)2S5", "space_group": "P2_1/c", "share_of_atoms": 0.047, "formation_energy_eV_per_atom": -0.3, "structure_is_from": "the Materials Project"}], "energy_above_that_mixture_meV_per_atom": 216}, "structure": {"cell": {"a": 6.876, "b": 10.578, "c": 10.65, "alpha": 91.03, "beta": 99.9, "gamma": 107.06}, "sites": [["C", "2i", 0.008, 0.2199, 0.2094], ["C", "2i", 0.0428, 0.3703, 0.3927], ["C", "2i", 0.0304, 0.8703, 0.357], ["C", "2i", 0.0823, 0.7146, 0.1605], ["C", "2i", 0.0723, 0.7429, 0.6874], ["C", "2i", 0.1017, 0.3209, 0.7945], ["C", "2i", 0.1298, 0.2418, 0.6948], ["C", "2i", 0.2004, 0.3031, 0.1899], ["C", "2i", 0.2345, 0.4478, 0.3741], ["C", "2i", 0.2134, 0.9068, 0.3096], ["C", "2i", 0.2384, 0.5216, 0.926], ["C", "2i", 0.2403, 0.0073, 0.8963], ["C", "2i", 0.2428, 0.8316, 0.2091], ["C", "2i", 0.3129, 0.4143, 0.2704], ["C", "2i", 0.3504, 0.2018, 0.5613], ["C", "2i", 0.4299, 0.0156, 0.846], ["C", "2i", 0.4322, 0.8635, 0.1574], ["C", "2i", 0.4588, 0.8885, 0.8055], ["H", "2i", 0.0265, 0.0993, 0.0654], ["H", "2i", 0.0151, 0.9288, 0.4369], ["H", "2i", 0.0234, 0.605, 0.5283], ["H", "2i", 0.1034, 0.6538, 0.0843], ["H", "2i", 0.1147, 0.5617, 0.8825], ["H", "2i", 0.2041, 0.4777, 1.015], ["H", "2i", 0.2609, 0.2762, 0.1091], ["H", "2i", 0.2483, 0.1995, 0.4698], ["H", "2i", 0.3213, 0.5333, 0.4392], ["H", "2i", 0.3302, 0.1011, 0.5916], ["H", "2i", 0.3375, 0.9908, 0.3579], ["H", "2i", 0.3853, 0.6005, 0.9472], ["H", "2i", 0.3804, 0.1006, 0.1981], ["H", "2i", 0.4092, 0.8121, 0.8705], ["H", "2i", 0.4608, 0.4752, 0.2524], ["H", "2i", 0.47, 0.7799, 0.1183], ["H", "2i", 0.5102, 0.2465, 0.5516], ["O", "2i", 0.226, 0.0997, 0.9639], ["O", "2i", 0.2666, 0.4281, 0.8391], ["O", "2i", 0.3135, 0.2839, 0.6565], ["N", "2i", 0.0758, 0.8927, 0.8772], ["S", "2i", 0.3102, 0.8277, 0.647]], "relaxed_in": "r²SCAN+rVV10", "before_relaxation": {"source": "a measured one from the Crystallography Open Database", "space_group": "P-1", "cell": {"a": 7.025, "b": 10.795, "c": 10.883, "alpha": 91.78, "beta": 97.56, "gamma": 108.51}, "sites": [["C", "2i", 0.0035, 0.2185, 0.207], ["C", "2i", 0.0277, 0.3705, 0.3802], ["C", "2i", 0.0333, 0.8609, 0.3607], ["C", "2i", 0.0821, 0.7191, 0.1597], ["C", "2i", 0.0821, 0.7446, 0.6944], ["C", "2i", 0.1008, 0.3176, 0.7955], ["C", "2i", 0.1265, 0.2452, 0.6939], ["C", "2i", 0.1924, 0.3018, 0.1864], ["C", "2i", 0.2145, 0.4482, 0.3594], ["C", "2i", 0.216, 0.8975, 0.3142], ["C", "2i", 0.2396, 0.518, 0.9218], ["C", "2i", 0.2416, 0.0072, 0.8965], ["C", "2i", 0.2435, 0.8294, 0.2119], ["C", "2i", 0.2977, 0.414, 0.2608], ["C", "2i", 0.3474, 0.2111, 0.5578], ["C", "2i", 0.4315, 0.0172, 0.8446], ["C", "2i", 0.4351, 0.8635, 0.1601], ["C", "2i", 0.4597, 0.8926, 0.8043], ["H", "2i", 0.0038, 0.1049, 0.0715], ["H", "2i", 0.0186, 0.9086, 0.4294], ["H", "2i", 0.0283, 0.6052, 0.554], ["H", "2i", 0.0986, 0.6694, 0.0931], ["H", "2i", 0.136, 0.5494, 0.8811], ["H", "2i", 0.1998, 0.4813, 0.9973], ["H", "2i", 0.249, 0.2803, 0.1197], ["H", "2i", 0.2584, 0.2119, 0.4831], ["H", "2i", 0.285, 0.5234, 0.4112], ["H", "2i", 0.3216, 0.1227, 0.5804], ["H", "2i", 0.3224, 0.9694, 0.3526], ["H", "2i", 0.3648, 0.5894, 0.9407], ["H", "2i", 0.3974, 0.0931, 0.1979], ["H", "2i", 0.4148, 0.8283, 0.8637], ["H", "2i", 0.4239, 0.4665, 0.245], ["H", "2i", 0.4674, 0.7937, 0.1265], ["H", "2i", 0.4859, 0.247, 0.5441], ["O", "2i", 0.2313, 0.0967, 0.965], ["O", "2i", 0.2663, 0.4214, 0.8431], ["O", "2i", 0.3118, 0.2882, 0.6559], ["N", "2i", 0.0766, 0.8958, 0.8752], ["S", "2i", 0.3169, 0.8312, 0.6522]]}}, "measured": ["Measured at an unlisted temperature: a = 7.025 Å, b = 10.795 Å, c = 10.883 Å, α = 91.78°, β = 97.56° and γ = 108.51° (Bakthadoss et al., Acta Crystallographica E, 2013; COD 2237719). The relaxed volume is 5.9% smaller. In the measured cell, the relaxed fractional coordinates put every atom but H within 0.20 Å of its measured place, and every H within 0.36 Å. A measured place of H is often rough, above all where it was found with X-rays, which hardly see H and put it too near the atom that it is bonded to."], "notes_on_the_results": {"notes": ["DFT reaches this structure both by itself and after a learned potential has taken the relaxation's first steps. No distortion of lower symmetry was looked for, except any that an order of spins or orbitals brings, so the crystal may be unstable against one.", "Its volume ends 6% smaller than in the measured structure from which it began. The calculation leaves out thermal and zero-point expansion.", "The strongest bonds, judged by their lengths, form separate C₁₈H₁₇O₃NS groups, and the shortest contact between those is H–O at 1.89 Å. Between atoms other than H it is O–N at 2.91 Å.", "No moments survive from a start with parallel spins.", "The band gap is indirect, from the zone-boundary point k = (0.5, −0.5, 0) to the zone-boundary point k = (0, 0, 0.5). The least direct gap lies at the zone-boundary point k = (0, 0.5, 0). Here k is in the reciprocal axes of the conventional cell."]}, "run_times": {"relaxation_and_ground_state": ["The learned potential PET-MAD, first guess at the structure, which DFT may not use (80 atoms): 56 s on 4 vCPUs (AMD EPYC).", "r²SCAN+rVV10 single point, 2 runs (80 atoms, spin-polarised): 28 s (12 k-points) and 32 s (18 k-points) on 16 vCPUs (Intel Xeon).", "r²SCAN+rVV10 relaxation, 4 runs (80 atoms): from 16 s (18 k-points, 2 steps) to 67 s (12 k-points, 12 steps) on 16 vCPUs, summing to 3.1 min.", "r²SCAN+rVV10 single point with band energies, 2 runs (80 atoms, 18 k-points): 53 s (bands at 45 k-points) and 63 s (bands at 80 k-points) on 16 vCPUs (Intel Xeon).", "Together these used 1.7 vCPU-hours."]}}